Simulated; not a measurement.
{"material": "amorphous Si₉₀Al₁₀ oxynitride with 20% N", "nominal_atomic_percent": {"Al": 3.61, "N": 12.79, "O": 51.15, "Si": 32.46}, "how_its_cells_were_made": "The learned potential PET-MAD-S 1.6 cooled 6 melts of about 99 atoms (starting temperature 4100 to 4400 K) at 91 to 98 K/ps, with its pressure corrected to DFT's, to 45% of their starting temperature, and then to 300 K in a few ps. VASP, in r²SCAN+rVV10 without spin, then relaxed each glass's atoms and volume at 0 K. Springs kept the hot anions from pairing. So fast a quench leaves more disorder than a real glass has, and the composition may really crystallise or unmix.", "cells": 6, "density": {"method": "The volume that VASP's r²SCAN+rVV10 gave after the learned potential's quench.", "known_error": "It was 4% from the measured density (root mean square) in 45 oxide glasses and dense films.", "g_per_cm3": 2.55}, "thermal_conductivity": {"method": "Calculated by the harmonic theory of Allen and Feldman, in r²SCAN+rVV10 without spin, by our plane-wave PAW DFT code. That relaxed each cell's atoms again at its volume, to 0.003 eV/Å, and found its force constants by perturbation theory, at 500 eV and Γ. They were interpolated to 4×4×4 wavevectors, with the long-ranged forces of the Born charges. A mode's diffusivity sums its couplings to the others by the heat flux, and we gave that sum's delta function a Gaussian's standard deviation of 1.5 to 1.6 meV, which is four spacings of the lower half of the modes. The modes have Bose–Einstein statistics, and the structure is frozen at every temperature. Anharmonicity, the long free paths of sound waves, any electrons' heat and a film's interfaces are left out.", "known_error": "It usually reads low, and it failed its check on films. For about 55 bulk oxide glasses at room temperature, it gave a median 0.8 of the measured value, and 0.65 to 1.1 for eight in ten. About a quarter of those were measured as diffusivities, which we multiplied by our own heat capacities. For 19 oxide and nitride films the median was 0.8 too, but that range was 0.5 to 1.6, and it predicted the changes between one laboratory's films no better than assuming none. In–Zn and In–Ga–Zn oxides read 0.45 to 0.75, and no oxide of Hf or Zr could be checked. Other temperatures are nearly unchecked, and the cold values can be much lower still, as Si₃N₄'s was at 100 K.", "numerical_tests": "In tests on three to fourteen oxide cells each, other k-points, a higher cutoff or HSE06 moved the value at 300 K by under 2%. Twice the atoms moved Al₂O₃'s by 2%, and SiO₂'s by −1 ± 8%. VASP's force constants, with our own sum, agreed within 3% in two cells.", "at_300_k_w_per_m_k": 1.02, "its_standard_error_over_the_cells": 0.02, "by_cell_at_300_k_w_per_m_k": {"1": 1.0, "2": 1.01, "3": 0.998, "4": 1.1, "5": 0.964, "6": 1.04}, "thermal_diffusivity_at_300_k_mm2_per_s": 0.551, "by_temperature_w_per_m_k": {"100 K": 0.446, "150 K": 0.661, "200 K": 0.817, "250 K": 0.932, "300 K": 1.02, "400 K": 1.14, "500 K": 1.21, "600 K": 1.26}}, "minimum_thermal_conductivity": {"method": "Cahill and Pohl's formula, for comparison, with the speeds of sound from Voigt's averages of VASP's r²SCAN+rVV10 elastic constants. For those a learned potential proposed how the ions follow a strain.", "known_error": "For about 75 oxides and nitrides, the value at 300 K was a median 1.0 times the measured one, and 0.7 to 1.6 for eight in ten. Such cells' Young's moduli average about a fifth under the measured ones, so the speeds are probably a tenth low.", "longitudinal_and_transverse_speeds_km_per_s": [7.16, 4.21], "at_300_k_w_per_m_k": 1.3, "at_high_temperature_w_per_m_k": 1.6}, "thermodynamics": {"method": "Our harmonic sums over the same r²SCAN+rVV10 modes of our DFT code, at constant volume.", "known_error": "They weren't checked against measurements. They leave out anharmonicity, expansion, the glass transition and the configurational entropy.", "heat_capacity_j_per_g_k": {"100 K": 0.229, "150 K": 0.383, "200 K": 0.517, "250 K": 0.631, "300 K": 0.727, "400 K": 0.873, "500 K": 0.971, "600 K": 1.04}, "vibrational_entropy_at_300_k_j_per_k_and_mole_of_atoms": 12.7, "zero_point_energy_mev_per_atom": 105.0}, "vibrations": {"method": "Our sums over the same harmonic r²SCAN+rVV10 modes and Allen–Feldman diffusivities of our DFT code, with the cells pooled. A participation ratio is 1 where all atoms share a mode's energy equally.", "known_error": "They weren't checked against measurements. In four cells of various glasses, VASP's wavenumbers agreed within about 5 cm⁻¹ (root mean square). So small a cell describes the lowest band poorly, and overstates a localised mode's participation ratio.", "columns": ["per cent of the modes", "their mean diffusivity in mm²/s", "per cent of the conductivity at 300 K", "their mean participation ratio at Γ", "per cent of the infrared intensity at Γ, by the Born charges of every cell"], "by_wavenumber_per_cm": {"0 to 100": [3.5, 1.126, 12.0, 0.41, 0.1], "100 to 200": [10.6, 0.787, 24.8, 0.49, 0.5], "200 to 300": [12.6, 0.666, 23.2, 0.48, 1.4], "300 to 400": [13.3, 0.523, 17.3, 0.49, 4.6], "400 to 500": [11.5, 0.395, 9.9, 0.47, 8.9], "500 to 600": [6.8, 0.341, 4.2, 0.4, 4.5], "600 to 700": [6.3, 0.34, 3.1, 0.33, 4.6], "700 to 800": [8.0, 0.272, 2.5, 0.32, 8.4], "800 to 900": [6.5, 0.177, 1.1, 0.23, 12.2], "900 to 1000": [5.5, 0.15, 0.6, 0.13, 18.3], "1000 to 1100": [7.1, 0.195, 0.7, 0.18, 21.0], "1100 to 1200": [6.2, 0.266, 0.6, 0.19, 12.5], "1200 to 1300": [2.0, 0.198, 0.1, 0.08, 2.8], "1400 to 1500": [0.1, 0.021, 0.0, 0.02, 0.2]}}, "dielectric_response": {"method": "Perturbation theory in r²SCAN+rVV10 by our DFT code, on a shifted 2×2×2 mesh, with the ions' part from the harmonic modes at Γ. One soft mode can dominate that part in a cell, so these are medians over every cell.", "known_error": "These weren't themselves checked against measurements. In 356 oxide cells both constants were a median 2% above those of a method in VASP, whose static constant erred by about 25% against measured oxides. That one was 1.6 to 1.8 times too high for five of nine films with much La or Zr, and only 0.4 to 0.6 of the four highest measured constants, those of Nb₂O₅, SrTa₂O₆, LaLuO₃ and a bismuth borate.", "electronic_dielectric_constant": 2.61, "static_dielectric_constant": 5.29, "mean_born_charges_e": {"Al": 2.75, "N": -2.01, "O": -1.72, "Si": 3.19}}, "run_times": ["r²SCAN+rVV10 relaxation, perturbation theory with a field and Allen–Feldman sums in our DFT code, 6 runs (97 to 105 atoms): 336 to 447 s each on 16 vCPUs (AMD EPYC)."]}